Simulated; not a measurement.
{"formula": "Nb5Ga3", "space_group": "I4/mcm", "property": "relaxed structure and formation energy", "method": {"name": "r²SCAN", "program": "dft", "known_error": "On alloys and other crystals with few anions or none in our tests, it missed measured formation enthalpies by 0.05 eV per atom and volumes by 1.5% on average. Its competing phases and elements may have used any of our builds. Put on one zero, their energies agreed within 0.13 meV per atom in nine of ten, but about one magnetic run in fifty ended in another state."}, "notes": ["A learned potential took the relaxation's first steps, and DFT finished it. No distortion of lower symmetry was looked for, except any that an order of spins or orbitals brings, so the crystal may be unstable against one.", "The hull is built from a list of measured and predicted phases of these elements, in the same method. Most of those were relaxed by a learned potential and then loosely by DFT, which in a few left the potential's cell as it was.", "In our tests the cohesive energies of 22 transition metals missed by 0.4 eV per atom on average, and a compound carries its elements' errors in proportion.", "The states at the Fermi level are averaged over about 0.1 eV.", "A label such as Nb1 counts that element's sites, in the structure's order.", "A crystal with this formula and space group has been made, but this one began from another, predicted structure, and needn't have the same arrangement of atoms.", "The formation energy is relative to bcc Nb and α-Ga."], "structure": {"cell": {"a": 6.785, "c": 11.759}, "sites": [["Nb", "4c", 0, 0, 0], ["Nb", "16l", 0.1636, 0.6636, 0.1555], ["Ga", "4a", 0, 0, 0.25], ["Ga", "8h", 0.3673, 0.8673, 0]], "relaxed_in": "r²SCAN", "before_relaxation": {"source": "a calculated one from the Alexandria database", "space_group": "I4/mcm", "cell": {"a": 6.825, "c": 11.815}, "sites": [["Nb", "4c", 0, 0, 0], ["Nb", "16l", 0.1628, 0.6628, 0.1562], ["Ga", "4a", 0, 0, 0.25], ["Ga", "8h", 0.3663, 0.8663, 0]]}}, "values": {"formation_energy_eV_per_atom": -0.4, "energy_above_hull_meV_per_atom": 21, "cohesive_energy_eV_per_atom": 5.49, "band_gap_eV": 0.0, "states_at_fermi_level_per_eV_per_atom": 0.56, "unenhanced_sommerfeld_coefficient_mJ_per_K2_per_mol_of_atoms": 1.31, "density_g_per_cm3": 8.27, "volume_Å3_per_atom": 16.92, "magnetic_order": "none", "dimensions_of_bonding": 3, "is_polar": false, "nearest_neighbours_Å": {"Ga–Ga": 2.55, "Nb–Ga": 2.65}, "neighbours": {"Nb1": "6 Ga (4 at 2.65 and 2 at 2.94 Å) and 8 Nb at 3.13 Å", "Nb2": "5 Ga (1 at 2.68, 2 at 2.73 and 2 at 2.77 Å) and 6 Nb (1 at 2.77, 2 at 3.13 and 3 at 3.14 Å)", "Ga1": "10 Nb (8 at 2.77 and 2 at 2.94 Å)", "Ga2": "1 Ga at 2.55 Å and 8 Nb (2 at 2.65, 2 at 2.68 and 4 at 2.73 Å)"}, "lowest_mixture_of_other_formulas": [{"formula": "Nb3Ga2", "space_group": "P4/mbm", "share_of_atoms": 0.938, "formation_energy_eV_per_atom": -0.449, "structure_is_from": "the Materials Project"}, {"formula": "Nb", "share_of_atoms": 0.062}], "energy_above_that_mixture_meV_per_atom": 21}, "measured": ["Measured: band gap 0 eV (tetragonal, a metal, no gap).", "Measured: formation enthalpy -212 kJ/mol (give or take 0.018, by direct synthesis calorimetry).", "Measured: formation enthalpy -212 kJ/mol, or -0.275 eV per atom (give or take 0.018, by direct synthesis calorimetry).", "Measured: formation enthalpy -212 kJ/mol (powder, high-temperature direct synthesis calorimetry).", "Measured: volume 16.78 Å³/atom (diffraction)."], "notes_on_the_results": {"notes": ["Another structure of this formula, one from the Materials Project in space group I4/mcm too but with its atoms arranged differently, lies 11 meV per atom below the crystal. That structure has a formation energy of −0.411 eV per atom and 16.8 Å³ per atom, and is listed with 16 atoms in its primitive cell. On its own mesh of k-points, that structure's gap is zero in r²SCAN.", "The relaxed crystal is itself among the listed phases, one built by analogy with a form of La₅Ga₃.", "No lower state came from starting with parallel spins."]}, "run_times": {"relaxation_and_ground_state": ["The learned potential PET-MAD, first guess at the structure, which DFT may not use (16 atoms): 8 s on 4 vCPUs (AMD EPYC).", "r²SCAN single point, 4 runs (16 atoms): from 13 s (147 k-points, light settings) to 17 s (147 k-points, spin-polarised, light settings) on 4 vCPUs (Intel Xeon), summing to 63 s.", "r²SCAN single point (16 atoms, 432 k-points): 21 s on 16 vCPUs (Intel Xeon).", "r²SCAN relaxation (16 atoms, 144 k-points, 6 steps): 13 s on 16 vCPUs (Intel Xeon).", "r²SCAN single point with band energies (16 atoms, 200 k-points, bands at 90 k-points): 17 s on 16 vCPUs (Intel Xeon).", "Together these used 18 vCPU-minutes."]}}